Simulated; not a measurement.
{"property": "core-level binding energies and their shifts (XPS)", "surface": "fluorinated wurtzite ZnO(0001), with 5.6 bridging F per nm²", "species": "SiMe3Cl (chlorotrimethylsilane), after a reaction on the surface. It is split into C3H9FSi (with F from the slab, with no bond to the surface) and Cl (bonded to the surface's Zn). Within the adsorbate 1 Si–Cl bond opened. Within the slab 3 Zn–F bonds opened.", "structure_from": "r²SCAN+rVV10 in our DFT code relaxed it, after a search with a learned potential. That search was for the whole adsorbate and met this product on the way, so other products may lie lower, and the barrier to it wasn't calculated. In that functional it lies at -1.98 eV from the clean slab and the free adsorbate.", "series": ["Core levels of the products of the adsorption of SiMe3Cl on F-ended (0001) faces of semiconductors, changing the compound"], "slab": "The slab was cut from the bulk crystal, with 4 bilayers, of which the lowest 2 are held. It has one F for every two top Zn, at places that were sought with the learned potential PET-MAD and ranked in r²SCAN+rVV10. Its back has H on half of the O, which fills its bands. Here its cell has 15 H, 48 O, 48 Zn, 6 F, Si, 3 C and Cl in all, on 1.08 nm², which makes 0.92 of the added species per nm². The slab is undoped, so the field of the crystal's spontaneous polarisation isn't screened by carriers.", "definition": "A binding energy is the energy that takes one electron out of that atom's core shell, with the other electrons relaxed and the nuclei held, as in the main line of an X-ray photoelectron spectrum (XPS). It counts from the clean face's vacuum level, with the substrate's own lines held where they are on the clean face, as spectra are aligned in practice. A measured spectrum counts from the sample's Fermi level, and so lies several eV lower, so it's the distances between the lines here, the substrate's included, that compare with one. A shift is this line less the other, so that a positive one is a higher binding energy. Its initial-state part is the change in the depth of the shell's Kohn–Sham level without a hole, and its final-state part is the rest, which is negative where the hole is better screened. Satellites, multiplets and vibrations are left out.", "method": "Plane-wave PAW DFT in VASP 6.6.1, in r²SCAN, HSE06 and PBEsol, all on that one structure, with a cutoff of 450 eV, real-space projectors, Gaussian smearing of 0.05 eV, the Γ point, and the Coulomb kernel cut off across the vacuum. The PAW files are H, O, Zn, F, Si_GW, C and Cl_GW. Each energy is the difference of two self-consistent total energies, with and without the hole (ΔSCF). The hole is spherical and has no spin, and the rest of the core is frozen. The runs have no spin. The electron leaves the slab. Our own classical correction turns the thin slab, with a hole in every cell, into a thick solid with one hole. It treats the hole as a charge in a layered dielectric (after Komsa and Pasquarello, Phys. Rev. Lett. 110, 095505, 2013), whose permittivity is the slab's own answer to a field in r²SCAN. With a hole the bands' fillings are held, with few or no empty bands, so VASP's warnings of too few bands and of their order are expected. The energy is minimised until a step gains under 3 meV, or for at most 16 steps (twice, if those still gain over 30), in PBEsol from the ground state's orbitals, and then in each other functional from the last one's. That aims at the state which grows out of the ground state, though where the hole pulls an empty level down, electrons can drift into it. Charges are Bader's, from critic2, and count the hole's own. They're only a rough guide to a shift, since a hole makes its atom's basin swell, and the border between two atoms of one element moves easily. So a species' gain of Bader electrons overstates what the hole draws from the slab, most of all where its atom is bonded to the surface. A bond here is a distance within about 0.4 Å of the sum of two covalent radii. For H that is 0.3 Å, so a line's fragment may be named without an H that bridges to the surface.", "scale": "The calculation gives only differences, so each functional is made to match one measured line of each element, which no shift depends on: Si 2p3/2 at 107.1 eV in SiH4 gas (our estimate from the 107.3 eV that Ozaki et al., 2016 give for Si 2p, which we take for the doublet's centre); Cl 2p3/2 at 207.39 eV in HCl gas (as given by Beach, 1985); C 1s at 290.84 eV in CH4 gas (as given by Wang and Chong, 2025); Zn 2p3/2 at 1021.8 eV from the Fermi level in zinc (as given by the X-Ray Data Booklet), with HSE06 made to match r²SCAN on ZnMe2 gas instead; F 1s at 694.31 eV in HF gas (as given by Beach, 1985); O 1s at 539.9 eV in H2O gas (as given by Ozaki et al., 2016). ", "known_errors": "Our lab check was on OH, water and small molecules on oxides, half of them on TiO₂. r²SCAN missed 14 measured shifts between two lines of one element in one sample by 0.30 eV on average, or 11% of their mean size (HSE06 by 0.31 eV and PBEsol by 0.29 eV), and by 1.1 at most, and had the right sign in 14 of the 14 of 0.2 eV or more. It missed 4 distances between lines of unlike elements by 0.34 eV on average, or 0.16% (HSE06 by 0.26 eV and PBEsol by 0.53 eV), and by 0.5 at most. That met our own marks. It had no case like this one, with such a species on this sort of substrate, so these values' errors may be larger. The scale of Zn is set in a metallic crystal, and carries over to other materials less well. On such scales r²SCAN's binding energies of gases were off from measurements by -0.1 to +0.1 eV for Sn, -1.2 to -0.3 eV for Ti, -1.1 to -0.3 eV for Cr, +0.3 to +0.4 eV for Fe and +0.2 to +0.9 eV for Co (at most 0.3%), and no other element was tested. A distance between such a line and another element's has that error too, and shifts between like compounds should be surer. On the molecules by which we chose the PAW files, r²SCAN's shifts differed on average from those of all-electron PySCF, whose whole core relaxes, by 0.18 eV for Si (7%; 6 molecules; 0.11 eV in the final-state part alone), 0.09 eV for Cl (3%; 7 molecules; 0.03 eV in the final-state part alone), 0.05 eV for C (1%; 10 molecules; 0.03 eV in the final-state part alone), 0.14 eV for Zn (6%; 3 molecules; 0.29 eV in the final-state part alone), 0.03 eV for F (3%; 8 molecules; 0.01 eV in the final-state part alone) and 0.03 eV for O (2%; 8 molecules; 0.05 eV in the final-state part alone). In tests on a few insulators and semiconductors, a line moved by 0.03 eV on average and 0.16 at most with the holes twice as far apart, at the same coverage (21 holes, in PBEsol); by 0.03 eV on average and 0.10 at most with a thicker slab (9 holes, in PBEsol); by 0.01 eV on average and 0.08 at most with a finer k-mesh (15 holes, in PBEsol); by 0.03 eV on average and 0.13 at most with a cutoff of 600 eV and exact projectors (9 holes, in r²SCAN). Between our thin slabs of one compound, the distance of the substrate's own lines from each other varies by up to about 0.4 eV (0.7 in SrTiO₃). No shift of a surface species from a free molecule was checked against measurements, and such a one also has the error of the face's vacuum level. The lines are for this coverage, and include the field of the species in the other cells. In three PBEsol tests outside metals, a quarter of the coverage moved a line by 0.14 to 0.37 eV, or 14 to 27% of the species' change to the vacuum level. A line also depends on its structure: bonds 0.02 Å shorter moved one molecule's Hf 4f by 0.22 eV.", "substrate": {"about": "Its own lines are of a hole on one atom near the clean slab's middle, which is only 5 Å under its outermost atoms, moved by their initial-state shifts to the mean of that element's atoms there.", "doubt": "This polar slab has a field of its own, which tilted the inner levels by about 0.14 eV a bilayer in a PBEsol test of one ending. That lowers the top's lines against the substrate's own by roughly 0.2 eV, which isn't taken out, and can be most of a shift.", "binding_energy_eV": {"Zn 2p3/2": {"r²SCAN": 1026.73, "HSE06": 1026.78, "PBEsol": 1026.69}, "O 1s": {"r²SCAN": 535.95, "HSE06": 535.85, "PBEsol": 536.15}}, "standard_deviation_of_those_atoms'_levels_in_r²SCAN_eV": {"Zn": 0.12, "O": 0.07}, "electronic_permittivity_in_the_slab's_middle_in_r²SCAN": 4.5, "change_of_the_vacuum_level_from_the_clean_face's_in_r²SCAN_eV": -0.76}, "lines": [{"line": "Si 2p3/2", "atom": "Si1", "which_is": "Si in C3H9Si, bonded to 3 C, and to F of the surface", "atoms_like_it_with_itself": 1, "bond_lengths_ang": {"C": [1.85, 1.85, 1.86], "surface F": [1.66]}, "height_over_the_clean_face's_outermost_heavy_atom_ang": 2.2, "binding_energy_eV": {"r²SCAN": 107.08, "HSE06": 107.16, "PBEsol": 106.95}, "shifts": [{"from": "free SiMe3Cl's Si bonded to 3 C and Cl", "eV": {"r²SCAN": 0.17, "HSE06": 0.21, "PBEsol": 0.06}, "initial-state_part_in_r²SCAN_eV": 0.88, "final-state_part_in_r²SCAN_eV": -0.71}], "in_r²SCAN": {"bader_charge_without_and_with_the_hole_e": [2.9, 2.12], "species'_gain_of_bader_electrons_with_the_hole": 0.2, "correction_for_the_hole's_images_already_included_eV": 3.52}}, {"line": "Cl 2p3/2", "atom": "Cl2", "which_is": "Cl, bonded to 3 Zn of the surface", "atoms_like_it_with_itself": 1, "bond_lengths_ang": {"surface Zn": [2.51, 2.53, 2.54]}, "height_over_the_clean_face's_outermost_heavy_atom_ang": 0.6, "binding_energy_eV": {"r²SCAN": 204.3, "HSE06": 204.31, "PBEsol": 204.33}, "shifts": [{"from": "free SiMe3Cl's Cl bonded to Si", "eV": {"r²SCAN": -1.02, "HSE06": -0.99, "PBEsol": -1.0}, "initial-state_part_in_r²SCAN_eV": 0.85, "final-state_part_in_r²SCAN_eV": -1.87}], "in_r²SCAN": {"bader_charge_without_and_with_the_hole_e": [-0.64, 0.02], "species'_gain_of_bader_electrons_with_the_hole": 0.3, "correction_for_the_hole's_images_already_included_eV": 3.08}}, {"line": "C 1s", "atom": "C3", "which_is": "C in C3H9Si, bonded to 3 H and Si", "atoms_like_it_with_itself": 3, "bond_lengths_ang": {"H": [1.09, 1.09, 1.09], "Si": [1.85]}, "height_over_the_clean_face's_outermost_heavy_atom_ang": 3.2, "binding_energy_eV": {"r²SCAN": 289.89, "HSE06": 289.96, "PBEsol": 289.87}, "shifts": [{"from": "free SiMe3Cl's C bonded to 3 H and Si", "eV": {"r²SCAN": -0.26, "HSE06": -0.2, "PBEsol": -0.32}, "initial-state_part_in_r²SCAN_eV": 0.58, "final-state_part_in_r²SCAN_eV": -0.84}], "in_r²SCAN": {"bader_charge_without_and_with_the_hole_e": [-0.78, -1.42], "species'_gain_of_bader_electrons_with_the_hole": 0.12, "range_of_the_like_atoms'_initial-state_shifts_from_this_one_eV": [-0.1, 0.15], "correction_for_the_hole's_images_already_included_eV": 3.64}}, {"line": "Zn 2p3/2", "atom": "Zn4", "which_is": "surface Zn bonded to 3 O, and to Cl of the species", "atoms_like_it_with_itself": 3, "bond_lengths_ang": {"O": [1.98, 2.0, 2.05], "species Cl": [2.54]}, "height_over_the_clean_face's_outermost_heavy_atom_ang": -1.1, "binding_energy_eV": {"r²SCAN": 1027.3, "HSE06": 1027.4, "PBEsol": 1027.16}, "shifts": [{"from": "the substrate's own line", "eV": {"r²SCAN": 0.57, "HSE06": 0.62, "PBEsol": 0.46}, "initial-state_part_in_r²SCAN_eV": 0.23, "final-state_part_in_r²SCAN_eV": 0.34}], "in_r²SCAN": {"bader_charge_without_and_with_the_hole_e": [1.32, 1.88], "range_of_the_like_atoms'_initial-state_shifts_from_this_one_eV": [-0.01, 0.08], "correction_for_the_hole's_images_already_included_eV": 2.91}}, {"line": "F 1s", "atom": "F5", "which_is": "surface F bonded to Si of the species", "atoms_like_it_with_itself": 1, "bond_lengths_ang": {"species Si": [1.66]}, "height_over_the_clean_face's_outermost_heavy_atom_ang": 0.7, "binding_energy_eV": {"r²SCAN": 692.05, "HSE06": 692.0, "PBEsol": 691.88}, "in_r²SCAN": {"bader_charge_without_and_with_the_hole_e": [-0.87, -0.08], "correction_for_the_hole's_images_already_included_eV": 3.29}}], "agreement_of_the_functionals": {"shifts_whose_sign_they_agree_on": 3, "shifts_whose_sign_they_disagree_on": 0, "other_shifts_within_0.1_eV_of_zero_in_one_or_more": 1, "their_mean_span": "0.11 eV, or 23% of the shifts' mean size"}, "clean_face's_top_atoms'_binding_energies_in_r²SCAN_eV": ["F bonded to 3 Zn, 0.0 Å deep: 689.44", "Zn bonded to 3 O and 2 F, 1.1 Å deep: 1027.23", "Zn bonded to 3 O and F, 1.3 Å deep: 1027.05"], "structure": {"about": "In Å, with z along the outward normal. The atoms with lines are numbered, and the rest of the species and the slab's nearest atoms follow.", "cell_ang": [[11.174, 0.0, 0.0], [-5.587, 9.677, 0.0], [0.0, 0.0, 25.0]], "atoms": ["Si1 0.00 0.00 0.00", "Cl2 3.45 -0.96 -1.67", "C3 1.39 0.75 0.97", "Zn4 4.41 0.70 -3.34", "F5 0.21 0.59 -1.54", "C 0.11 -1.85 -0.15", "H 0.16 -2.31 0.84", "H -0.77 -2.25 -0.65", "H 1.02 -2.15 -0.68", "C -1.66 0.59 0.56", "H -1.83 0.32 1.60", "H -1.74 1.67 0.47", "H -2.45 0.14 -0.05", "H 2.36 0.47 0.55", "H 1.32 1.84 0.96", "H 1.35 0.41 2.01", "O 2.63 0.65 -4.21", "O 5.50 2.28 -3.91", "O 5.48 -0.95 -3.93", "Zn -1.17 0.67 -3.28", "F 3.40 2.35 -2.22", "F 8.93 -1.00 -2.21", "Zn 1.76 -0.94 -3.53", "Zn 4.41 -2.60 -3.34", "Zn -1.23 -2.57 -3.35", "F 8.96 2.31 -2.21", "F -2.20 -4.16 -2.23", "O -0.13 -0.98 -3.94", "O -0.10 2.30 -3.92", "Zn 1.80 2.27 -3.53", "O 2.64 -2.54 -4.21", "Zn 4.37 3.89 -3.33", "Zn 5.47 2.27 -5.92", "Zn 5.46 -0.95 -5.93", "O 4.56 0.66 -6.63", "Zn 2.65 0.66 -6.15", "F 3.38 -4.25 -2.23", "Zn 7.42 2.27 -3.57", "Zn 7.40 -0.95 -3.58"]}, "run_times": ["the ground state of a slab in VASP, in PBEsol and then r²SCAN and then HSE06, with its answer to a field (122 atoms): 1,584 s on 16 vCPUs (Intel Xeon).", "a core hole of a slab in VASP, in PBEsol and then r²SCAN and then HSE06, 5 runs (122 atoms): 1,048 to 1,523 s each on 16 vCPUs (AMD EPYC, Intel Xeon)."]}